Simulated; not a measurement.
{"formula": "Sc2GeS", "space_group": "R-3m", "property": "surface energy and work function", "of": {"face": "(0 0 0 1)", "termination": "half a plane of S, with Sc at 1.58 Å beneath it as cut"}, "method": {"name": "r²SCAN on a slab", "program": "dft", "known_error": "In our r²SCAN tests, work functions were 0.2 eV too low on average and up to 0.7 (37 faces of 16 crystals), and five elements' mean surface energies within 21% of measurement; compounds' are untested."}, "notes": ["The surface stress is rough: in our test on one face of a metal, it went from 0.8 to 1.9 N/m with the mesh and the thickness.", "The cut leaves half of one plane on each side, and a face that ends in a whole plane can have very different values.", "The cut breaks 24.2 Sc–S (2.69 Å) bonds per nm², for the two new faces together.", "The slab is bare and stoichiometric. A learned potential (PET-OMat) chose its cut and starting positions, from which r²SCAN relaxed it. A reconstruction may have been missed, and no other thickness was tried."], "structure": {"cell": {"a": 3.78, "c": 18.884}, "sites": [["Sc", "6c", 0, 0, 0.2502], ["Ge", "3a", 0, 0, 0], ["S", "3b", 0, 0, 0.5]], "relaxed_in": "r²SCAN", "starting_structure": "a calculated one from the Alexandria database", "slab": {"atoms": 16, "thickness_A": 12.6, "surface_cell": {"a": 3.78, "b": 6.55, "gamma": 90.0}}}, "values": {"surface_energy_J_per_m2": 1.33, "work_function_eV": 4.66, "tensile_surface_stress_averaged_over_directions_N_per_m": -1.4, "outer_atoms_move_out_from_slab_middle_A": {"S": -0.14}}, "ground_state": {"method": "r²SCAN", "program": "dft", "energy_above_hull_meV_per_atom": 24, "magnetic_order": "none"}, "run_times": {"this_property": ["The learned potential PET-OMat, first guess at the structure, which DFT may not use (4 atoms): 9 s on 4 vCPUs (Intel Xeon).", "The learned potential PET-OMat, screening and relaxations of candidate slabs, 3 runs (at most 112 atoms): from 26 s (1 face) to 1.8 min (13 faces) on 16 vCPUs (AMD EPYC), summing to 3.0 min.", "r²SCAN relaxation in a fixed cell (24 atoms, 50 k-points, cell with vacuum, 5 steps): 74 s on 4 vCPUs (Intel Xeon 6975P-C).", "r²SCAN single point (24 atoms, 120 k-points, cell with vacuum): 33 s on 16 vCPUs (Intel Xeon).", "r²SCAN single point (4 atoms, 3,000 k-points): 38 s on 4 vCPUs (AMD EPYC 9R45).", "r²SCAN relaxation in a fixed cell, 3 runs (cell with vacuum): from 17 s (16 atoms, 60 k-points, 4 steps) to 63 s (40 atoms, 30 k-points, 5 steps) on 16 vCPUs (AMD EPYC), summing to 2.3 min.", "r²SCAN single point, 6 runs: from 19 s (16 atoms, 135 k-points, cell with vacuum) to 83 s (40 atoms, 72 k-points, cell with vacuum) on 16 vCPUs (AMD EPYC), summing to 4.0 min.", "Together these used 2.8 vCPU-hours.", "These runs were for 4 cuts of its faces together."]}}